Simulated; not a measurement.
{"formula": "SrGaNpO6", "space_group": "P-31c", "property": "Bader charges", "method": {"name": "r²SCAN, with Bader's analysis of the density", "program": "our DFT code", "known_error": "In our tests on over 100 crystals, our DFT code's and VASP's mean charges of an element differed by 0.01 e in the median, and by about 0.3 e at most, in perchlorates, where our DFT code's match a calculation with all the electrons."}, "notes": ["A Bader charge is not an oxidation state: in a salt it's usually smaller, and in an alloy it also counts how the atoms share the space.", "Our own script averages the atoms' charges, and gives any maximum of the density on a bond between two like atoms of a non-metal or metalloid to those atoms.", "The values leave out spin–orbit coupling.", "The remaining notes are on the crystal's structure and ground state.", "Where empty 5f levels set the gap, that in r²SCAN can be far narrower than a hybrid functional's, and we haven't tested it against measurement.", "With spin–orbit coupling a gap in r²SCAN is usually too narrow, so it needn't be nearer the real one than the gap without."], "values": {"mean_charges_e": {"Sr": 1.71, "Ga": 2.02, "Np": 2.92, "O": -1.11}, "mean_basin_volumes_Å3": {"Sr": 17.7, "Ga": 7.0, "Np": 13.3, "O": 15.5}}, "structure": {"cell": {"a": 5.295, "c": 10.807}, "sites": [["Sr", "2b", 0, 0, 0], ["Ga", "2c", "1/3", "2/3", 0.25], ["Np", "2d", "2/3", "1/3", 0.25], ["O", "12i", 0.0037, 0.3722, 0.1481]], "relaxed_in": "r²SCAN", "starting_structure": "a calculated one from the Alexandria database"}, "ground_state": {"method": "r²SCAN", "program": "our DFT code", "energy_above_hull_meV_per_atom": 146, "magnetic_order": "none"}, "run_times": {"this_property": ["Our DFT code, r²SCAN single point with Bader charges (18 atoms, 196 k-points): 40 s on 4 vCPUs (Intel Xeon)."]}}